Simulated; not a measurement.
{"molecule": "Te(SH)", "what": "The cross section and rate for the ionisation of (sulfanyl)tellurium by electrons, with its polarisability, in the gas", "formula": "HSTe", "ligands": {"SH": "sulfanyl"}, "about": "Each species is calculated as one molecule in vacuum, in its lowest form found. Molecules are chosen to fill series, and some have never been made.", "series": ["The ions of M(SH), in the gas", "The ions of TeX, in the gas"], "method": {"structure": "The lowest form found of the neutral, a doublet, from starts that the learned potential OrbMol-v2 proposed. It was relaxed in ωB97X-D3(BJ), in PySCF.", "cross_section": "The binary-encounter-Bethe (BEB) model of Kim and Rudd (Phys. Rev. A 50, 3954), a formula with no fitted constant, on the binding and kinetic energies of Hartree–Fock orbitals from PySCF 2.15.1. Those are in def2-TZVP. The level with the largest share (93%) of the orbital that ωB97X-D3(BJ)'s ion lacks is moved to ωB97M-V's vertical ionisation energy, as is any that lies above that, and the others keep Hartree–Fock's energies, which are often too deep. The rates depend strongly on those levels, so they're rougher than the peak. It's the total over all the ions that a collision gives, but leaves out excitation followed by autoionisation. Orbitals of like energies are listed together. Atoms beyond Ne have that basis uncontracted, and SBKJC core potentials, after Huo and Kim (Chem. Phys. Lett. 319, 576). Ionisation from those cores is left out.", "on_G₀W₀'s_levels": "The same sum, on ωB97X-D3(BJ)'s orbitals in that basis, with their binding energies from PySCF's G₀W₀ (density-fitted, by analytic continuation), and with no level moved. Each estimates a band of the photoelectron spectrum, without spin–orbit coupling, though beyond about 20 eV a real band often breaks up into satellites. Levels that DFT puts deeper than 40 eV only keep DFT's energies, and are marked so. A level's make-up is Löwdin's, in the free atoms' orbitals. Each spin has levels of its own, which only roughly stand for the ion's multiplets.", "dipole_and_polarisability": "ωB97M-V without its VV10 term, in PySCF, with all electrons in x2c-TZVPPall and diffuse functions. The polarisability is the electronic part alone, from the dipole in small static fields."}, "checks_against_measurements": ["On 13 measured peak cross sections of main-group molecules (etchants, CO2 and halides of Si, Ga, Ge and Sn), BEB on Hartree–Fock's levels is off by a mean of 1.54 Å² (20.6%), and it misses the limits that were set beforehand (20% in values, 50% in their differences, and 85% of those with the right sign). Its mean signed error is -9.8%, and its largest is 3.71 Å². Its differences between related molecules are 38% off, and 10 of the 11 that are clearly not zero have the right sign. On those 13, BEB on G₀W₀'s levels is off by 22.7%, and misses the limits too. On 7 more (alcohols, oxides of nitrogen and C2H2), which are too few to judge, the two are off by 12.5% and 20.6%, or 16.1% and 19.5% with a rough value for SiMe4.", "The rates, and the cross sections away from the peak, aren't checked.", "On 240 measured photoelectron bands up to 20 eV, of 50 small closed-shell molecules with no metal (matched in order), G₀W₀ is off by a mean of 0.24 eV (1.6%) and at most 1.0 eV, which passes the limit of 3% that was set beforehand. On 58 measured first bands of closed shells, many with heavy atoms, G₀W₀ is off by a mean of 0.15 eV (1.3%) and at most 0.5 eV, which passes the limit of 3% that was set beforehand. Radicals' aren't checked.", "On 16 measured polarisabilities (of hydrides, halides, three metallocenes and OsO4), ωB97M-V is off by a mean of 0.31 Å³ (3.6%), which passes the limit of 6% that was set beforehand, as do its trends. It had no case like this one, so this counts as unchecked."], "vertical_ionisation_energy_eV": {"ωB97M-V": 8.56, "PBE0-D3(BJ)": 8.52, "r²SCAN-D4": 8.48, "B2GP-PLYP-D3(BJ)": 8.47, "CCSD(T)": 8.52}, "Hartree–Fock_orbitals_[binding_eV,kinetic_eV,electrons]": [[8.5, 12.2, 1, "moved to the ionisation energy"], [8.9, 12.4, 1], [9.3, 15.9, 1], [10.8, 16.4, 1], [11.9, 16.3, 1], [12.1, 16.5, 1], [12.3, 14.5, 1], [15.2, 17.6, 2], [19.9, 11.8, 1], [21.6, 11.5, 1], [27.1, 10.7, 2]], "BEB_cross_section_Å²": {"10 eV": 0.47, "12 eV": 1.38, "15 eV": 3.09, "20 eV": 5.41, "30 eV": 7.99, "50 eV": 9.38, "70 eV": 9.2, "100 eV": 8.38, "200 eV": 6.05, "500 eV": 3.3, "1000 eV": 1.94}, "its_peak": {"eV": 54, "Å²": 9.4}, "BEB_rate_coefficient_for_Maxwellian_electrons_m³_per_s": {"kT = 2 eV": {"value": 6.7e-16, "with_the_methods'_highest_and_lowest_ionisation_energies": [6.7e-16, 6.9e-16]}, "kT = 3 eV": {"value": 4.2e-15, "with_the_methods'_highest_and_lowest_ionisation_energies": [4.2e-15, 4.3e-15]}, "kT = 5 eV": {"value": 2.1e-14, "with_the_methods'_highest_and_lowest_ionisation_energies": [2.1e-14, 2.2e-14]}, "kT = 10 eV": {"value": 8.7e-14, "with_the_methods'_highest_and_lowest_ionisation_energies": [8.7e-14, 8.8e-14]}}, "on_G₀W₀'s_levels": {"G₀W₀_levels_[binding_eV,kinetic_eV,electrons,make-up]": [[8.4, 12.5, 1, "94% Te 5p"], [8.7, 12.7, 1, "94% Te 5p"], [8.8, 15.7, 1, "66% Te 5p, 33% S 3p"], [10.5, 16.0, 1, "83% S 3p"], [11.4, 15.1, 1, "66% S 3p, 33% Te 5p"], [11.7, 16.6, 1, "57% S 3p, 30% Te 5p"], [11.9, 16.7, 1, "59% S 3p, 30% Te 5p"], [14.4, 17.7, 2, "52% S 3p, 22% H 1s"], [18.3, 11.9, 1, "69% Te 5s"], [19.2, 11.8, 1, "70% Te 5s"], [23.4, 10.7, 2, "64% S 3s"]], "BEB_cross_section_Å²": {"10 eV": 0.615, "12 eV": 1.66, "15 eV": 3.51, "20 eV": 5.98, "30 eV": 8.78, "50 eV": 10.2, "70 eV": 9.91, "100 eV": 8.98, "200 eV": 6.45, "500 eV": 3.5, "1000 eV": 2.05}, "its_peak": {"eV": 53, "Å²": 10.2}, "BEB_rate_coefficient_for_Maxwellian_electrons_m³_per_s": {"kT = 2 eV": 8e-16, "kT = 3 eV": 4.9e-15, "kT = 5 eV": 2.4e-14, "kT = 10 eV": 9.6e-14}, "agreement": "Its first level, at 8.40 eV, is 2% below ωB97M-V's vertical ionisation energy without its spin–orbit shift. Its peak is 8% above that on Hartree–Fock's levels, and its rate at kT = 3 eV is 16% above theirs."}, "in_ωB97M-V": {"dipole_moment_D": 0.78, "mean_polarisability_Å³": 9.41}, "atoms_in_ωB97X-D3(BJ)_Å": "Te 0.000 0.000 0.000; S -1.110 -0.854 1.853; H -1.920 0.187 2.097", "run_times": ["ωB97X-D3(BJ) relaxations of a neutral species, with its vibrations, and its single points in four functionals and with spin–orbit coupling, and its ions at that structure, its Hartree–Fock orbitals and its dipole in small fields, in PySCF (3 atoms): 117 s on 4 vCPUs (AMD EPYC).", "ωB97X-D3(BJ) single points of a neutral and its cation, with the neutral's Hartree–Fock orbitals and G0W0 levels, in PySCF (3 atoms): 21 s on 4 vCPUs (AMD EPYC)."]}